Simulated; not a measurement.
{"formula": "Ti3Co4In", "space_group": "P4/mmm", "property": "orbital make-up of the electronic states", "method": {"name": "r²SCAN, with Löwdin's projections of the states", "program": "our DFT code", "known_error": "In our tests on 61 crystals, our DFT code and VASP agreed within 0.05 eV on a centre and 1 point on a share nine times in ten, but another choice of orbitals often changes a share by 10 to 60% of itself, and typically moves a centre by 0.1 eV, or by 0.3 for an early metal's d and 0.7 for a metal's p."}, "notes": ["Our DFT code projects the states on free atoms' orbitals, made orthogonal by Löwdin's method, and our own script averages over energy, so counts and shares are approximate.", "A shell's centre is the mean energy of the middle 80% of its filled states, over all its element's atoms, and its marks are the means around their 10% and 90% points. Its count includes its share of the bonds, so a formally empty shell has one too.", "Energies are from the Fermi level, and states are counted down to −12 eV, or −17 for Ti 3d, In 5s and In 5p. A shell may have gaps between its marks, so its centre is a mean and needn't be a level. Weight in a distant band can pull a mark far out, and the centre too.", "Densities of states are of both spins, and are converged to about 5%, except beside narrow peaks and in dips. Those at the Fermi level are averaged over about 0.1 eV, so beside a steep edge they take in its tail.", "The rest of the states lies in shells that aren't named, such as most elements' outer s, or in no orbital, as between the atoms. Most metals' empty p shells aren't projected on, so their neighbours' counts and shares take in part of that weight.", "These states are calculated without spin–orbit coupling, which would split In 5p.", "The remaining notes are on the crystal's structure and ground state.", "r²SCAN puts the magnetic metals Cr, Fe and Co too low in energy beside many of their compounds, so one that has been made can seem unstable, most of all where that element is among its competing phases.", "r²SCAN can give a metal moments that are too large, or that the real one lacks, and can choose the wrong order."], "structure": {"cell": {"a": 4.245, "c": 6.069}, "sites": [["Ti", "1a", 0, 0, 0], ["Ti", "1b", 0, 0, 0.5], ["Ti", "1c", 0.5, 0.5, 0], ["Co", "4i", 0, 0.5, 0.2331], ["In", "1d", 0.5, 0.5, 0.5]], "relaxed_in": "r²SCAN", "starting_structure": "a calculated one from the Alexandria database"}, "values": {"filled_shells": {"Ti 3d": {"electrons_per_atom": 2.9, "centre_eV": -2.27, "lower_mark_eV": -4.1, "upper_mark_eV": -0.7}, "Co 3d": {"electrons_per_atom": 7.8, "centre_eV": -2.3, "lower_mark_eV": -3.7, "upper_mark_eV": -1.0}, "In 5s": {"electrons_per_atom": 1.2, "centre_eV": -6.88, "lower_mark_eV": -8.6, "upper_mark_eV": -2.9}, "In 5p": {"electrons_per_atom": 2.8, "centre_eV": -3.38, "lower_mark_eV": -5.8, "upper_mark_eV": -0.9}}, "states_at_the_fermi_level_per_eV_per_atom": 0.35, "mean_states_per_eV_per_atom_in_ranges_from_the_fermi_level": {"−1.5 to 0 eV": 0.9, "−0.3 to 0 eV": 0.34, "0 to 0.3 eV": 0.36, "0 to 1.5 eV": 1.04}, "shares_at_the_fermi_level_percent": {"Ti 3d": 52, "Co 3d": 21, "In 5p": 7, "the rest": 19}, "states_at_the_fermi_level_per_eV_per_atom_of_its_element": {"Ti 3d": 0.48, "Co 3d": 0.14, "In 5s": 0.012, "In 5p": 0.2}}, "ground_state": {"method": "r²SCAN", "program": "our DFT code", "energy_above_hull_meV_per_atom": 17, "magnetic_order": "ferromagnetic"}, "notes_on_the_results": {"notes": ["Within 1.5 eV of the Fermi level the density of states, per eV and atom and averaged over about 0.1 eV, is highest (2.33) at +1.25 eV. Within 1.5 eV of the Fermi level it is lowest (0.32) at −0.30 eV.", "The remaining notes are on the crystal's structure and ground state.", "The crystal lies 17 meV per atom above another structure of this formula, one built by analogy with a form of Ti₃Co₄Ga, in space group R-3m."]}, "run_times": {"this_property": ["Our DFT code, r²SCAN single point with density of states (8 atoms, 486 k-points, 2,816-point k-mesh for the density of states, spin-polarised): 37 s on 16 vCPUs (Intel Xeon)."]}}